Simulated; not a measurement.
{"material": "amorphous Nb₂₇Te₇₃ oxide", "nominal_atomic_percent": {"Nb": 8.61, "O": 68.1, "Te": 23.29}, "how_its_cells_were_made": "The learned potential PET-MAD-S 1.6 cooled 6 melts of about 98 atoms (starting temperature 3200 to 3600 K) at 70 to 79 K/ps, with its pressure corrected to DFT's, to 45% of their starting temperature, and then to 300 K in a few ps. VASP, in r²SCAN+rVV10 without spin, then relaxed each glass's atoms and volume at 0 K. Springs kept the hot anions from pairing. So fast a quench leaves more disorder than a real glass has, and the composition may really crystallise or unmix.", "cell": "Number 4 of 6. One cell's values scatter about the glass's.", "atoms_in_the_cell": {"Nb": 8, "O": 66, "Te": 23}, "structure": {"method": "A learned potential's quench, last relaxed in r²SCAN+rVV10 by our DFT code.", "cubic_cell_side_angstrom": 11.486, "positions_angstrom": {"Nb": [[2.41, 1.7, 0.73], [7.72, 8.07, 6.92], [2.06, 7.73, 9.88], [11.33, 0.99, 10.17], [10.2, 6.51, 11.07], [6.4, 1.19, 3.4], [0.75, 4.34, 9.04], [10.09, 9.91, 4.72]], "O": [[2.13, 1.14, 10.11], [2.37, 11.22, 1.19], [9.33, 0.04, 5.82], [2.54, 9.53, 5.71], [0.34, 4.16, 4.6], [2.51, 3.74, 8.6], [0.04, 2.6, 9.23], [11.02, 9.3, 6.62], [6.94, 0.11, 10.73], [4.66, 10.67, 3.78], [0.08, 10.6, 11.05], [8.95, 7.7, 2.42], [2.87, 3.58, 0.45], [8.92, 3.37, 9.18], [3.82, 8.02, 9.18], [7.29, 6.49, 5.91], [8.55, 8.84, 5.32], [5.84, 4.2, 10.85], [5.96, 9.11, 5.82], [6.68, 5.34, 8.48], [7.85, 2.25, 3.05], [10.49, 5.51, 9.32], [6.12, 0.49, 1.74], [6.17, 8.15, 8.12], [3.99, 7.07, 6.66], [4.47, 11.14, 9.55], [8.01, 1.21, 8.16], [0.53, 1.67, 0.39], [1.88, 6.55, 4.11], [4.09, 8.28, 3.78], [1.89, 6.19, 8.45], [3.08, 0.76, 7.36], [2.55, 4.97, 6.13], [9.49, 1.09, 10.46], [0.08, 4.56, 7.23], [8.34, 5.7, 10.25], [4.72, 3.81, 6.53], [4.7, 2.11, 3.41], [0.21, 7.48, 10.22], [8.24, 2.93, 0.38], [0.72, 4.85, 10.88], [8.94, 7.24, 8.01], [9.91, 5.31, 1.02], [11.25, 11.34, 8.58], [11.08, 8.34, 3.98], [9.4, 10.31, 3.06], [11.28, 7.53, 1.15], [0.19, 11.0, 4.66], [9.01, 7.94, 11.2], [6.57, 4.34, 4.53], [7.05, 11.04, 4.18], [1.39, 9.11, 8.61], [2.61, 0.35, 4.73], [2.26, 8.87, 11.48], [3.15, 4.28, 3.31], [0.63, 1.83, 6.14], [8.33, 9.87, 7.79], [4.26, 1.3, 0.18], [7.49, 4.91, 2.19], [6.41, 1.82, 5.49], [9.2, 5.72, 4.15], [2.11, 2.02, 2.62], [9.41, 3.13, 6.04], [7.03, 9.32, 1.42], [3.65, 6.32, 1.88], [2.87, 6.25, 10.96]], "Te": [[3.58, 5.3, 7.75], [5.34, 11.15, 0.04], [6.11, 9.35, 3.95], [8.89, 3.67, 1.93], [2.88, 9.87, 3.92], [6.56, 3.52, 6.26], [10.71, 2.48, 4.99], [6.34, 5.83, 10.31], [7.37, 6.01, 3.94], [4.46, 8.72, 7.49], [8.8, 5.11, 8.35], [8.84, 9.31, 1.25], [3.7, 1.31, 9.02], [3.69, 6.15, 3.76], [10.65, 6.85, 2.87], [2.12, 5.27, 0.88], [7.73, 11.4, 6.85], [1.41, 11.43, 6.21], [0.76, 5.64, 5.76], [10.97, 9.43, 8.45], [3.06, 2.59, 4.17], [7.83, 2.04, 10.05], [1.05, 9.88, 0.99]]}}, "density": {"method": "The volume that VASP's r²SCAN+rVV10 gave after the learned potential's quench.", "known_error": "It was 4% from the measured density (root mean square) in 45 oxide glasses and dense films.", "g_per_cm3": 5.19}, "thermal_conductivity": {"method": "Calculated by the harmonic theory of Allen and Feldman, in r²SCAN+rVV10 without spin, by our plane-wave PAW DFT code. That relaxed the cell's atoms again at its volume, to 0.003 eV/Å, and found its force constants by perturbation theory, at 500 eV and Γ. They were interpolated to 4×4×4 wavevectors, with the long-ranged forces of the Born charges. A mode's diffusivity sums its couplings to the others by the heat flux, and we gave that sum's delta function a Gaussian's standard deviation of 1 meV, which is four spacings of the lower half of the modes. The modes have Bose–Einstein statistics, and the structure is frozen at every temperature. Anharmonicity, the long free paths of sound waves, any electrons' heat and a film's interfaces are left out.", "known_error": "It usually reads low, and it failed its check on films. For about 55 bulk oxide glasses at room temperature, it gave a median 0.8 of the measured value, and 0.65 to 1.1 for eight in ten. About a quarter of those were measured as diffusivities, which we multiplied by our own heat capacities. For 19 oxide and nitride films the median was 0.8 too, but that range was 0.5 to 1.6, and it predicted the changes between one laboratory's films no better than assuming none. In–Zn and In–Ga–Zn oxides read 0.45 to 0.75, and no oxide of Hf or Zr could be checked. Other temperatures are nearly unchecked, and the cold values can be much lower still, as Si₃N₄'s was at 100 K.", "at_300_k_w_per_m_k": 0.557, "along_x_y_and_z_at_300_k_w_per_m_k": [0.472, 0.609, 0.591], "by_temperature_w_per_m_k": {"100 K": 0.316, "150 K": 0.409, "200 K": 0.475, "250 K": 0.522, "300 K": 0.557, "400 K": 0.602, "500 K": 0.628, "600 K": 0.644}}, "dielectric_response": {"method": "Perturbation theory in r²SCAN+rVV10 by our DFT code, on a shifted 2×2×2 mesh, with the ions' part from the harmonic modes at Γ. One soft mode can dominate that part in a cell.", "known_error": "These weren't themselves checked against measurements. In 356 oxide cells both constants were a median 2% above those of a method in VASP, whose static constant erred by about 25% against measured oxides. That one was 1.6 to 1.8 times too high for five of nine films with much La or Zr, and only 0.4 to 0.6 of the four highest measured constants, those of Nb₂O₅, SrTa₂O₆, LaLuO₃ and a bismuth borate.", "electronic_dielectric_constant": 4.66, "static_dielectric_constant": 26.4, "mean_born_charges_e": {"Nb": 6.67, "O": -2.36, "Te": 4.45}}, "run_times": ["r²SCAN+rVV10 relaxation, perturbation theory with a field and Allen–Feldman sums in our DFT code (97 atoms): 653 s on 16 vCPUs (AMD EPYC)."]}